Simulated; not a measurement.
{"formula": "Cs2TcBr5F", "space_group": "I4mm", "property": "Bader charges", "method": {"name": "r²SCAN+rVV10, with Bader's analysis of the density", "program": "our DFT code", "known_error": "In our tests on over 100 crystals, our DFT code's and VASP's mean charges of an element differed by 0.01 e in the median, and by about 0.3 e at most, in perchlorates, where our DFT code's match a calculation with all the electrons."}, "notes": ["A Bader charge is not an oxidation state: in a salt it's usually smaller, and in an alloy it also counts how the atoms share the space.", "Our own script averages the atoms' charges, and gives any maximum of the density on a bond between two like atoms of a non-metal or metalloid to those atoms.", "The remaining notes are on the crystal's structure and ground state.", "Without a U, the gap in r²SCAN+rVV10 of a compound with moments on an open d shell can be several times too narrow.", "r²SCAN+rVV10 can choose the wrong magnetic order, or give one to a crystal that really has none."], "structure": {"cell": {"a": 7.429, "c": 10.566}, "sites": [["Cs", "4b", 0, 0.5, 0], ["Tc", "2a", 0, 0, 0.2491], ["Br", "2a", 0, 0, 0.0109], ["Br", "8c", 0.2403, 0.2403, 0.2513], ["F", "2a", 0, 0, 0.4322]], "relaxed_in": "r²SCAN+rVV10", "starting_structure": "a calculated one from the Alexandria database"}, "values": {"mean_charges_e": {"Cs": 0.86, "Tc": 1.62, "Br": -0.53, "F": -0.67}, "mean_basin_volumes_Å3": {"Cs": 37.5, "Tc": 13.2, "Br": 35.9, "F": 19.2}}, "ground_state": {"method": "r²SCAN+rVV10", "program": "our DFT code", "energy_above_hull_meV_per_atom": 35, "magnetic_order": "antiferromagnetic"}, "run_times": {"this_property": ["Our DFT code, r²SCAN+rVV10 single point with Bader charges (18 atoms, 64 k-points, spin-polarised): 37 s on 16 vCPUs (Intel Xeon)."]}}